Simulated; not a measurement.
{"formula": "LaFe2C3", "space_group": "Cmcm", "property": "plasma frequency and Fermi velocity", "method": {"name": "r²SCAN", "program": "The DFT code and BoltzTraP2 26.3.1", "known_error": "In our tests on 28 metals, its plasma frequencies missed the measured ones by 13% in the median and were mostly too high, most of all in the magnets Fe and FeSn, at 1.7 and 2.6 times the measured."}, "notes": ["BoltzTraP2 interpolated the bands from 506 irreducible k-points. The sums over the Fermi surface are at 300 K, without spin–orbit coupling, averaged over magnetic domains. The plasma frequency is Drude's, unscreened. All electrons are taken to have one mean free path λ, which isn't calculated. Correlations that make electrons heavier are left out.", "These are the figures of the magnetic order that is given, and can change much with that order.", "The remaining notes are on the crystal's structure and ground state.", "r²SCAN puts the magnetic metals Cr, Fe and Co too low in energy beside many of their compounds, so one that has been made can seem unstable, most of all where that element is among its competing phases.", "r²SCAN can give a metal moments that are too large, or that the real one lacks, and can choose the wrong order."], "caution": "Some of these results are doubtful; see the notes after them.", "structure": {"cell": {"a": 6.511, "b": 9.644, "c": 4.869}, "sites": [["La", "4c", 0, 0.2101, 0.25], ["Fe", "8e", 0.3069, 0, 0], ["C", "4c", 0, 0.575, 0.25], ["C", "8g", 0.1056, 0.9218, 0.25]], "relaxed_in": "r²SCAN", "starting_structure": "a calculated one from the Alexandria database"}, "values": {"plasma_frequency_eV": 0.95, "rms_fermi_velocity_1e5_m_per_s": 2.43, "resistivity_times_mean_free_path_1e-16_ohm_m2": 144, "lowest_plasma_frequency_eV": 0.69, "highest_plasma_frequency_eV": 1.15, "resistivity_times_mean_free_path_along_best_axis_1e-16_ohm_m2": 102, "resistivity_times_mean_free_path_along_worst_axis_1e-16_ohm_m2": 237}, "ground_state": {"method": "r²SCAN", "program": "dft", "energy_above_hull_meV_per_atom": 152, "magnetic_order": "antiferromagnetic"}, "notes_on_the_results": {"notes": ["The plasma frequency is 1.15 eV along a, 0.95 along c and 0.69 along b, with a root mean square of 0.95. On their own k-mesh, these sums have 0.074 states per eV and atom at the Fermi level.", "The resistivity times λ is 102 × 10⁻¹⁶ Ω m² along a, 146 along c and 237 along b, with a harmonic mean of 144.", "In this method it has few carriers, whose number rests on a slight overlap of the bands, so these figures are only rough.", "The remaining notes are on the crystal's structure and ground state.", "In its magnetic order, a distortion strains the crystal by up to 0.4%, which is averaged out in the structure that is given."]}, "run_times": {"this_property": ["r²SCAN single point with band energies, 6 runs (24 atoms, 320 k-points, spin-polarised): from 45 s (bands at 253 k-points) to 1.8 min (bands at 320 k-points) on 16 vCPUs, summing to 7.2 min.", "BoltzTraP2, band interpolation and Boltzmann transport, 3 runs (24 atoms, 16 bands): from 6 s (203 irreducible k-points) to 11 s (506 irreducible k-points) on 4 vCPUs (Intel Xeon), summing to 24 s.", "Together these used 1.9 vCPU-hours."]}}